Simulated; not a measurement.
{"formula": "YO2", "space_group": "P-1", "property": "Bader charges", "method": {"name": "r²SCAN, with Bader's analysis of the density", "program": "our DFT code", "known_error": "In our tests on over 100 crystals, our DFT code's and VASP's mean charges of an element differed by 0.01 e in the median, and by about 0.3 e at most, in perchlorates, where our DFT code's match a calculation with all the electrons."}, "notes": ["Sites are numbered by element in the order of the structure's list, and are given only where an element's atoms differ by 0.05 e or more.", "A Bader charge is not an oxidation state: in a salt it's usually smaller, and in an alloy it also counts how the atoms share the space.", "Our own script averages the atoms' charges, and gives any maximum of the density on a bond between two like atoms of a non-metal or metalloid to those atoms.", "The remaining notes are on the crystal's structure and ground state.", "Where the moments lie on non-metals, the gap in r²SCAN can be far narrower than a hybrid functional's.", "r²SCAN can choose the wrong magnetic order, or give one to a crystal that really has none."], "caution": "The crystal's structure or ground state is in some doubt; see the notes after the results.", "structure": {"cell": {"a": 3.718, "b": 5.601, "c": 6.576, "alpha": 112.44, "beta": 104.65, "gamma": 90.51}, "sites": [["Y", "1a", 0, 0, 0], ["Y", "2i", 0.3454, 0.4235, 0.7033], ["O", "2i", 0.1427, 0.9625, 0.4551], ["O", "2i", 0.1638, 0.376, 0.3205], ["O", "2i", 0.4921, 0.2261, 0.9476]], "relaxed_in": "r²SCAN", "starting_structure": "a calculated one from the Alexandria database"}, "values": {"mean_charges_e": {"Y": 2.22, "O": -1.11}, "charges_of_unlike_sites_e": {"Y1": 2.26, "Y2": 2.21, "O1": -0.45, "O2": -1.44, "O3": -1.45}, "mean_basin_volumes_Å3": {"Y": 12.6, "O": 14.0}}, "ground_state": {"method": "r²SCAN", "program": "our DFT code", "energy_above_hull_meV_per_atom": 72, "magnetic_order": "ferromagnetic", "kind_of_order_is_decided_in_this_method": false}, "notes_on_the_results": {"notes": ["The remaining notes are on the crystal's structure and ground state.", "Another structure of this formula, one built by analogy with a form of NdO₂, in space group C2/m, lies 71 meV per atom below the crystal.", "The magnetic order is undecided, since the lowest states are too close to rank with confidence.", "The gap depends on the order: in r²SCAN and on the same k-points, another state, with opposed spins and no net moment, has a gap that is 0.13 eV wider."]}, "run_times": {"this_property": ["Our DFT code, r²SCAN single point with Bader charges (9 atoms, 360 k-points, spin-polarised): 23 s on 16 vCPUs (AMD EPYC)."]}}